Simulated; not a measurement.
{"formula": "MoP", "space_group": "P-6m2", "property": "phonon-limited electrical resistivity", "method": {"name": "Harmonic phonons and their coupling to the electrons by linear response in r²SCAN, without spin–orbit coupling, and then the Boltzmann equation, whose result our own script scales to the converged plasma energy", "program": "dft", "known_error": "In our tests it gave 0.35 to 1.6 times the measured resistivities of 37 compounds, and typically 0.85 times."}, "notes": ["The mesh of phonons stands for a supercell 13 Å wide. The electrons' smearing of 0.4 eV, with which the phonons were calculated, can hide a weak charge-density wave.", "The resistivity that is given without an axis is the inverse of the conductivity's mean over directions, the mean free path is a mean too, and the plasma energy a root mean square.", "In our tests on 20 superconductors, λ in r²SCAN was typically 1.5 times the value inferred from experiment."], "caution": "Some of these results are doubtful; see the notes after them.", "structure": {"cell": {"a": 3.235, "c": 3.182}, "sites": [["Mo", "1a", 0, 0, 0], ["P", "1d", "1/3", "2/3", 0.5]], "relaxed_in": "r²SCAN", "starting_structure": "a measured one from the Crystallography Open Database"}, "values": {"resistivity_300K_microohm_cm": 11, "resistivity_by_axis_300K_microohm_cm": {"a": 12, "c": 9.1}, "resistivity_rise_300K_percent_per_K": 0.41, "resistivity_77K_microohm_cm": 0.96, "resistivity_of_8nm_wire_along_best_of_three_axes_300K_microohm_cm": 17, "current_weighted_mean_free_path_300K_nm": 11, "drude_lifetime_300K_fs": 14, "electronic_thermal_conductivity_by_wiedemann_franz_300K_W_per_m_K": 66, "plasma_energy_eV": 5.5, "root_mean_square_fermi_speed_1e6_m_per_s": 0.67, "states_of_both_spins_at_fermi_level_per_eV_per_atom": 0.37, "electron_phonon_coupling_lambda": 0.28, "transport_electron_phonon_coupling": 0.34, "phonon_energy_below_which_half_of_the_transport_coupling_lies_meV": 25}, "ground_state": {"method": "r²SCAN", "program": "dft", "energy_above_hull_meV_per_atom": 0, "magnetic_order": "none"}, "notes_on_the_results": {"notes": ["In μΩ cm, the resistivity is 1207 times the transport coupling, λ_tr, over the square of the plasma energy in eV, times 0.88 for how fully 300 K excites the phonons, and times 0.94 for the rest: the current favours the states that scatter least, and the bands change within kT of the Fermi level. The rise with temperature and the value at 77 K are by Ziman's formula, which at 77 K lay 10 to 80% above the full Boltzmann equation in our tests.", "The wire is a square one along c, the best of three directions at right angles, whose walls scatter every electron diffusely.", "The mean free path isn't scaled to the converged plasma energy, and its convergence with the mesh for the Fermi surface wasn't checked. With an eighth of the points on the mesh for the Fermi surface, the resistivity comes out 1% lower, and the wire's differs by 5%. The full mesh's density of states is within 3% of the converged one. The phonons' own mesh wasn't refined."]}, "run_times": {"this_property": ["r²SCAN single point (2 atoms, 7×7×7 k-mesh): 1 s on 4 vCPUs (AMD EPYC).", "r²SCAN relaxation, 2 runs (2 atoms, 4 steps): 10 s (16×16×16 k-mesh) and 18 s (21×21×21 k-mesh) on 4 vCPUs (AMD EPYC).", "r²SCAN DFPT electron–phonon coupling with its ground state, Boltzmann resistivity and Eliashberg equations (2 atoms, 12×12×12 k-mesh, 4×4×4 q-mesh, 30×30×30 fine k- and q-mesh): 15 min on 16 vCPUs (AMD EPYC).", "Together these used 4.0 vCPU-hours."]}}